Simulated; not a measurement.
{"formula": "SrBi2O4", "space_group": "C2/m", "property": "point defect", "of": {"defect": "F on O's site", "site": ["O", "4i", 0.3267, 0, 0.5764]}, "method": {"name": "HSE06 supercell at one k-point, with the atoms relaxed from where r²SCAN+rVV10 left them after a search in PBEsol, and corrected for its size, with r²SCAN+rVV10's changes of energy in a larger supercell of 140 atoms", "program": "VASP 6.6.1, with our DFT code for the band gap and the permittivities, and pydefect 0.10.1 for the correction", "known_error": "Twenty donors' levels were 0.13 eV from measured ones on average, but the eight deeper than 0.1 eV were 0.3 off and the worst 1.2; those tests had no larger supercell and no relaxation in the hybrid."}, "notes": ["Only the nearest neighbours are listed, so longer bonds may be left out. An element's sites are numbered in the order in which the structure lists them.", "In such a compound of Bi, HSE06's gap may be too wide as well as too narrow, and the levels' depths err with it.", "The remaining notes are on the crystal's structure and ground state.", "Without spin–orbit coupling, a wide gap in r²SCAN+rVV10 of an oxide of Bi is typically within about 10% of the measured edge of absorption.", "With spin–orbit coupling a gap in r²SCAN+rVV10 is usually too narrow, so it needn't be nearer the real one than the gap without."], "structure": {"cell": {"a": 19.22, "b": 4.328, "c": 5.991, "beta": 93.55}, "sites": [["Sr", "4i", 0.2349, 0, 0.2605], ["Bi", "4i", 0.101, 0, 0.8121], ["Bi", "4i", 0.4248, 0, 0.7258], ["O", "4i", 0.0914, 0, 0.1713], ["O", "4i", 0.2056, 0, 0.8501], ["O", "4i", 0.3267, 0, 0.5764], ["O", "4i", 0.4057, 0, 0.0739]], "relaxed_in": "r²SCAN+rVV10", "starting_structure": "a calculated one from the Materials Project"}, "values": {"host_band_gap_eV": 3.78, "stable_charges": [1, -1], "further_charges_may_be_stable": true, "transition_levels": [{"charges": "+1/-1", "above_valence_band_eV": 3.18, "below_conduction_band_eV": 0.6}]}, "ground_state": {"method": "r²SCAN+rVV10", "program": "our DFT code", "energy_above_hull_meV_per_atom": 0, "magnetic_order": "none"}, "notes_on_the_results": {"notes": ["Charges from +1 to −1 were calculated, in a supercell of 56 atoms whose images lie 10.5 Å apart. There, at one mean-value k-point, away from Γ, VASP relaxed 41 defect structures with PBEsol, and then, with r²SCAN+rVV10, the best at each charge that the defect held. A relaxation stops, often at its first step in the second functional, once it is predicted to gain under 4 meV more in the first or 8 meV in the second, and that gain is counted. One that runs out of steps may have up to 50 meV left. The size correction (after Kumagai and Oba) uses a static permittivity of 9 to 26 by axis. Each of three sites of O had its own search through the charges. The numbers here are for the site O3, on which the defect costs least in r²SCAN+rVV10, to within 0.05 eV, at a charge of −1. Of the four sites that O has, only three were calculated.", "VASP then relaxed the perfect cell and three of the defect's structures in HSE06, on the same lattice but without dispersion forces. The perfect cell's atoms moved by up to 0.07 Å, which gained 0.13 eV, and the defect's structures were given the same moves beforehand. The valence-band top is the perfect cell's highest level, moved by r²SCAN's step from its k-point to the true top. The gap of 3.78 eV is HSE06's by our DFT code on r²SCAN's structure, plus the 0.05 eV by which relaxing widened it at the cell's k-point. These values leave out spin–orbit coupling, which narrows the ground state's gap by 0.17 eV.", "With r²SCAN+rVV10, VASP also relaxed the states that are stable or nearly so in a larger supercell, of 140 atoms whose images lie 14.5 Å apart, and corrected them likewise. That changed their energies by +0.03 eV at +1, −0.03 eV at 0 and −0.04 eV at −1. HSE06 wasn't run in that cell, and its energies at those charges are given the same changes.", "As the Fermi level rises through the gap, the defect's charge goes from +1 to −1. (+1/−1) lies 3.18 eV above the valence-band top and 0.60 eV below the conduction-band bottom. It takes more than one electron at once, but there the charge 0 lies 0.10 eV higher, so near that a negative U isn't shown.", "Counting from the valence-band top, the study from r²SCAN+rVV10's energies, in HSE06's gap of 3.73 eV on r²SCAN's structure, has (+1/−1) at 3.14 eV.", "At a charge of +1, it has 1 Bi at 2.32 Å and 3 Sr at 2.58 to 2.76 Å, where O had 1 Bi at 2.02 Å and 3 Sr at 2.49 to 2.67 Å. At a charge of −1, it has 3 Sr at 2.34 to 2.50 Å and 1 O at 2.75 Å, where O had 1 Bi at 2.02 Å, 3 Sr at 2.49 to 2.67 Å and 1 O at 2.93 Å (of which 1 Bi is now 2.90 Å away), and lies 0.4 Å off the site, and one O atom has moved 0.8 Å towards the defect's site.", "The defect's own relaxation in HSE06 gained 0.02 eV at +1, 0.02 eV at 0 and 0.04 eV at −1.", "The following capture's numbers are only for information, and aren't settled, since one of its two states isn't counted as stable. At a charge of −1 the defect can capture a hole from the valence-band top, which frees 3.08 eV. The atoms then move, by 3.8 amu^½ Å in mass-weighted distance, and give 0.68 eV to phonons, so the emission peaks at 2.41 eV. Of that relaxation, 0.23 eV is the correction for the cell's size, mostly for the ions' polarisation beyond it. The motion and its forces are only those within the cell. By the forces that set off that motion, the phonons' mean energy is 40 meV, and so the Huang–Rhys factor is 17. That makes the band 0.39 eV wide at half its height in the cold, and 0.48 eV at 300 K. The two states' parabolas cross 2.1 eV up, which is the classical barrier to capture without light. Any error in HSE06's gap passes into these energies. This capture is at the level (0/−1), 3.08 eV above the valence-band top and 0.70 eV below the conduction-band bottom. That isn't among the levels above, since the state at a charge of 0 misses being stable by 0.10 eV where it comes nearest. In that state, with one unpaired electron and 66% of the atoms' spin on one Bi, it has 3 Sr at 2.43 to 2.61 Å, 1 Bi at 2.55 Å and 1 O at 2.78 Å, where O had 1 Bi at 2.02 Å, 3 Sr at 2.49 to 2.67 Å and 1 O at 2.93 Å.", "The levels on the other sites are only for information, and are from r²SCAN+rVV10's energies in the first supercell, counted from HSE06's valence-band top. On O2 it costs 0.16 eV more in mid-gap, and has (+1/−1) at 3.17 eV. On O1 it costs 0.52 eV more in mid-gap, and has (+1/−1) at 3.09 eV."]}, "run_times": {"this_property": ["Our DFT code, r²SCAN single point, 2 runs (14 atoms): 7 s (36 k-points) and 18 s (160 k-points) on 4 vCPUs (AMD EPYC).", "Our DFT code, r²SCAN single point with band energies (14 atoms, 36 k-points, bands at 94 k-points): 7 s on 16 vCPUs (AMD EPYC).", "Our DFT code, r²SCAN single point with band energies, 3 runs (14 atoms): from 8 s (100 k-points, bands at 4 k-points) to 13 s (36 k-points, bands at 32 k-points) on 4 vCPUs (AMD EPYC), summing to 32 s.", "Our DFT code, HSE06 single point with band energies (14 atoms, 25 k-points, bands at 9 k-points): 52 s on 16 vCPUs (AMD EPYC).", "Our DFT code, r²SCAN DFPT Γ-point phonons, permittivity and Born charges with their ground state (14 atoms, 36 k-points, further k-points of its own for the field's response): 56 s on 4 vCPUs (AMD EPYC 9R45).", "pydefect, finite-size charge corrections, 42 runs: 1 to 7 s each on 4 vCPUs, summing to 1.9 min.", "Its runs, timed or not, include those on the perfect crystal, and the semilocal search for the defect's structures."]}}